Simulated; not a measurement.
{"formula": "Y3P2S", "space_group": "P-3m1", "property": "plasma frequency and Fermi velocity", "method": {"name": "r²SCAN", "program": "The DFT code and BoltzTraP2 26.3.1", "known_error": "In our tests on 28 metals, its plasma frequencies missed the measured ones by 13% in the median and were mostly too high, most of all in the magnets Fe and FeSn, at 1.7 and 2.6 times the measured."}, "notes": ["BoltzTraP2 interpolated the bands from 449 irreducible k-points. The sums over the Fermi surface are at 300 K, without spin–orbit coupling. The plasma frequency is Drude's, unscreened. All electrons are taken to have one mean free path λ, which isn't calculated. Correlations that make electrons heavier are left out."], "values": {"plasma_frequency_eV": 4.15, "rms_fermi_velocity_1e5_m_per_s": 8.11, "resistivity_times_mean_free_path_1e-16_ohm_m2": 23.8, "lowest_plasma_frequency_eV": 3.45, "highest_plasma_frequency_eV": 4.46, "resistivity_times_mean_free_path_along_best_axis_1e-16_ohm_m2": 20.8, "resistivity_times_mean_free_path_along_worst_axis_1e-16_ohm_m2": 33.1}, "structure": {"cell": {"a": 3.986, "c": 9.759}, "sites": [["Y", "1a", 0, 0, 0], ["Y", "2d", "1/3", "2/3", 0.3256], ["P", "2d", "1/3", "2/3", 0.8307], ["S", "1b", 0, 0, 0.5]], "relaxed_in": "r²SCAN", "starting_structure": "a calculated one from the Open Quantum Materials Database"}, "ground_state": {"method": "r²SCAN", "program": "dft", "energy_above_hull_meV_per_atom": 11, "magnetic_order": "none"}, "notes_on_the_results": {"notes": ["The plasma frequency is 4.46 eV in the ab plane and 3.45 along c, with a root mean square of 4.15. On their own k-mesh, these sums have 0.22 states per eV and atom at the Fermi level.", "The resistivity times λ is 20.8 × 10⁻¹⁶ Ω m² in the ab plane and 33.1 along c, with a harmonic mean of 23.8.", "The remaining notes are on the crystal's structure and ground state.", "The crystal lies 11 meV per atom above another structure of this formula, one from OQMD in space group Immm."]}, "run_times": {"this_property": ["r²SCAN single point with band energies, 2 runs (6 atoms, 400 k-points): 10 s (bands at 69 k-points) and 11 s (bands at 204 k-points) on 4 vCPUs (AMD EPYC).", "r²SCAN single point with band energies, 3 runs (6 atoms, 400 k-points): from 5 s (bands at 449 k-points) to 16 s (bands at 320 k-points) on 16 vCPUs (AMD EPYC), summing to 28 s.", "BoltzTraP2, band interpolation and Boltzmann transport, 3 runs (6 atoms, 2 bands): from 4 s (69 irreducible k-points) to 7 s (449 irreducible k-points) on 4 vCPUs (AMD EPYC), summing to 16 s.", "Together these used 9.9 vCPU-minutes."]}}